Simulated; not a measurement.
{"formula": "Ba2MoO3F4", "space_group": "Cc", "property": "effective masses", "method": {"name": "r²SCAN without spin–orbit coupling or phonons, as the bare bands' conductivity masses, averaged over each edge's carriers at 300 K", "program": "The DFT code and BoltzTraP2 26.3.1", "known_error": "We have no test on bands as narrow as its holes', whose masses depend strongly on the functional, and whose real carriers often hop as small polarons, while in our tests the electrons' masses of 12 semiconductors were 8% off HSE06's."}, "notes": ["A carrier's mass is the harmonic mean over directions.", "The distance to the next band is the least at one k-point, among the states within 0.1 eV of the edge.", "Values are capped at 50 mₑ. A heavier mass is only rough, and the interpolation's noise can make it far too light.", "Coordinates of k are in the reciprocal axes of the conventional cell.", "The remaining notes are on the crystal's structure and ground state.", "In a wide-gap oxide of Ti, V, Nb, Ta, Mo or W, the gap in r²SCAN is typically 0 to 15% below the measured edge of absorption, by our tests."], "values": {"electron_mass_mₑ": 2.6, "electron_masses_by_direction_mₑ": {"along c": 0.92, "along b": 25, "normal to the bc plane": 26}, "electron_density_of_states_mass_mₑ": 5.4, "effective_density_of_conduction_states_at_300_K_per_cm3": 3.2e+20, "conduction_bottom_at": "zone-boundary point k = (0, 1, 0)", "distance_to_the_next_conduction_band_eV": 0.08, "hole_mass_mₑ": 12, "hole_masses_by_direction_mₑ": {"along c": 4.9, "normal to the bc plane": 37, "along b": "over 50"}, "hole_density_of_states_mass_mₑ": 13, "effective_density_of_valence_states_at_300_K_per_cm3": 1.2e+21, "valence_top_at": "zone-boundary point k = (0, 1, 0)", "distance_to_the_next_valence_band_eV": 0.01}, "structure": {"cell": {"a": 11.421, "b": 9.428, "c": 7.198, "beta": 126.12}, "sites": [["Ba", "4a", 0, 0.1163, 0], ["Ba", "4a", 0.2072, 0.3214, 0.6803], ["Mo", "4a", 0.3839, 0.0343, 0.5581], ["O", "4a", 0.0587, 0.4085, 0.1787], ["O", "4a", 0.2834, 0.1823, 0.394], ["O", "4a", 0.3688, 0.061, 0.795], ["F", "4a", 0.0011, 0.1519, 0.3771], ["F", "4a", 0.1858, 0.0817, 0.8896], ["F", "4a", 0.3176, 0.464, 0.059], ["F", "4a", 0.4613, 0.1675, 0.1899]], "relaxed_in": "r²SCAN", "starting_structure": "a calculated one from the Materials Project"}, "ground_state": {"method": "r²SCAN", "program": "dft", "energy_above_hull_meV_per_atom": 0, "magnetic_order": "none"}, "notes_on_the_results": {"notes": ["Holes, whose edge lies at the zone-boundary point k = (0, 1, 0): 4.89 mₑ along c, 36.7 normal to the bc plane and 55 along b, with a harmonic mean of 12.0. Their density-of-states mass, with all bands and valleys, is 12.9 mₑ. At the edge's own wavevector, the next band lies 0.25 eV lower. Among the states within 0.1 eV of the edge, that vertical distance falls to about 0.01 eV."]}, "run_times": {"this_property": ["r²SCAN single point with band energies, 5 runs (20 atoms, 32 k-points): from 15 s (bands at 55 k-points) to 40 s (bands at 320 k-points) on 16 vCPUs (AMD EPYC), summing to 2.7 min.", "BoltzTraP2, band interpolation and Boltzmann transport (20 atoms, 10 bands, 572 irreducible k-points): 8 s on 4 vCPUs (AMD EPYC).", "Together these used 44 vCPU-minutes."]}}